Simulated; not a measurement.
{"formula": "BaZrS3", "space_group": "Pnma", "property": "surface energy and band edges", "of": {"face": "(0 1 0)", "terminations": ["S, with Zr at 0.33 Å beneath it as cut", "BaS, with S at 2.17 Å beneath it as cut"]}, "method": {"name": "r²SCAN+rVV10 on a slab, with HSE06 for the band edges that are marked so", "program": "dft", "known_error": "In our tests on ten faces, ionisation energies were on average 0.4 eV off in HSE06 and 0.8 in r²SCAN, and up to 1.1 and 1.7 too low (MgO), and seven faces' affinities 0.3 and 0.4 eV off on average, and up to 0.9 and 1.2; the surface energy is untested."}, "notes": ["The band edges are the crystal's own, and leave out the face's states in the gap, which either side may hold.", "The cut breaks 12.1 Ba–S (3.16 to 3.43 Å) and 4.0 Zr–S (2.54 Å) bonds per nm², for the two new faces together.", "The slab's two sides differ, so its energy and stress are their means, and any pair of numbers is in the order of the terminations.", "The slab is bare and stoichiometric. A learned potential (PET-OMat) chose its cut and starting positions, from which r²SCAN+rVV10 relaxed it, with its middle held. A reconstruction may have been missed.", "The remaining notes are on the crystal's structure and ground state.", "The gap in r²SCAN+rVV10 is typically 20 to 30% too narrow, by our tests."], "caution": "Some of these results are doubtful; see the notes after them.", "values": {"mean_surface_energy_J_per_m2": 0.75, "ionisation_energy_eV": [6.43, 4.28], "electron_affinity_eV": [5.11, 2.95], "ionisation_energy_hse06_eV": [6.73, 4.56], "electron_affinity_hse06_eV": [4.93, 2.76], "filled_surface_states_above_valence_top_eV": 0.96, "mean_tensile_surface_stress_averaged_over_directions_N_per_m": 0.9, "outer_atoms_move_out_from_slab_middle_A": [{"S": 0.03}, {"Ba": -0.34, "S": 0.08}]}, "structure": {"cell": {"a": 7.098, "b": 9.993, "c": 7.011}, "sites": [["Ba", "4c", 0.0467, 0.25, 0.4902], ["Zr", "4a", 0, 0, 0], ["S", "4c", 0.4951, 0.25, 0.5633], ["S", "8d", 0.2105, 0.533, 0.7105]], "relaxed_in": "r²SCAN+rVV10", "starting_structure": "a calculated one from the Materials Project", "slab": {"atoms": 60, "thickness_A": 30.0, "surface_cell": {"a": 7.01, "b": 7.1, "gamma": 90.0}}}, "ground_state": {"method": "r²SCAN+rVV10", "program": "dft", "energy_above_hull_meV_per_atom": 0, "magnetic_order": "none"}, "notes_on_the_results": {"notes": ["The slab has a gap of at most 0.2 eV, because its faces have states of their own or charge passes between them. Moments or a larger reconstruction could widen the gap and lower the energy."]}, "run_times": {"this_property": ["The learned potential PET-OMat, first guess at the structure, which DFT may not use (20 atoms): 12 s on 4 vCPUs (AMD EPYC).", "The learned potential PET-OMat, screening and relaxations of candidate slabs, 3 runs (at most 128 atoms): from 69 s (1 face) to 8.1 min (12 faces) on 16 vCPUs (AMD EPYC), summing to 11 min.", "r²SCAN+rVV10 relaxation in a fixed cell (40 atoms, 6 k-points, cell with vacuum, 6 steps): 1.7 min on 4 vCPUs (AMD EPYC).", "r²SCAN+rVV10 relaxation in a fixed cell, 5 runs (cell with vacuum): from 36 s (40 atoms, 9 k-points, 7 steps) to 1.9 min (60 atoms, 16 k-points, 8 steps) on 16 vCPUs (AMD EPYC), summing to 5.0 min.", "r²SCAN+rVV10 single point, 7 runs: from 14 s (20 atoms, 36 k-points) to 1.9 min (40 atoms, 9 k-points, cell with vacuum) on 4 vCPUs, summing to 4.3 min.", "r²SCAN+rVV10 single point, 7 runs (cell with vacuum): from 16 s (40 atoms, 9 k-points) to 70 s (60 atoms, 16 k-points) on 16 vCPUs (AMD EPYC), summing to 4.0 min.", "r²SCAN+rVV10 single point with band energies, 3 runs (60 atoms, cell with vacuum): from 68 s to 94 s (both of those: 9 k-points, bands at 14 k-points) on 16 vCPUs (AMD EPYC), summing to 4.2 min.", "r²SCAN+rVV10 single point with band energies, 2 runs (20 atoms, bands at 1 k-point): 16 s (3×3×3 k-mesh) and 21 s (32 k-points) on 4 vCPUs (AMD EPYC).", "HSE06 single point with band energies (20 atoms, 32 k-points, bands at 4 k-points): 31 s on 32 vCPUs (AMD EPYC).", "HSE06 single point, 3 runs (40 atoms, cell with vacuum): from 9.8 min (4 k-points) to 22 min (9 k-points) on 16 vCPUs (AMD EPYC), summing to 41 min.", "Together these used 18 vCPU-hours.", "These runs were for 3 cuts of its faces together."]}}